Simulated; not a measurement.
{"formula": "Zr3Pt5", "space_group": "P4/mmm", "property": "optical response and colour of a metal", "method": {"name": "r²SCAN", "program": "dft", "known_error": "In our tests on 21 metals, its reflectance near 633 nm missed the measured one by 4 percentage points in the median, but by 19 to 28 in copper, TiN and AuAl₂, and in an earlier test by 38 in VN."}, "notes": ["The spectrum is that of independent particles, without local fields or spin–orbit coupling. The free electrons' damping isn't calculated, but taken as 0.1 eV. The transitions between bands are smeared by 0.1 eV, and their lifetimes, which would smooth peaks and dips, are left out.", "A reflectance is a flat surface's at normal incidence, and the colour is that of its mirror reflection in daylight. They and ε are means over polarisations. The film is free-standing and has that mean ε, and the sunlight is AM1.5G. The sphere is far smaller than the wavelength, and a value for a range is a mean over photon energy. The dip is the lowest clear local minimum from 390 to 750 nm, and its place is only rough.", "The lowest plasmon is taken as the first energy at which ε₁ rises through zero with an ε₂ under 2, or under 5 if that zero is sharp. The strongest peak of energy loss can lie far higher. Over 8 eV ε₁ often grazes zero, so the plasmon can be many eV wide, and another zero could have counted. Its energy hasn't been tested against measurement."], "structure": {"cell": {"a": 3.497, "c": 11.636}, "sites": [["Zr", "1a", 0, 0, 0], ["Zr", "2h", 0.5, 0.5, 0.3591], ["Pt", "1b", 0, 0, 0.5], ["Pt", "2g", 0, 0, 0.2551], ["Pt", "2h", 0.5, 0.5, 0.1207]], "relaxed_in": "r²SCAN", "starting_structure": "a calculated one from the Alexandria database"}, "values": {"unscreened_plasma_energy_of_free_electrons_eV": 4.18, "least_unscreened_plasma_energy_over_polarisations_eV": 3.36, "polarisation_of_plasmon_and_onset": "across c", "lowest_plasmon_eV": 12.44, "interband_onset_eV": null, "reflectance_percent": {"450 nm": 44, "550 nm": 41, "633 nm": 39, "650 nm": 39}, "permittivity_at_633_nm": {"ε1": 9.7, "ε2": 12}, "dip_in_reflectance": {"wavelength_nm": 700, "reflectance_percent": 37}, "interband_ε2": {"0.5 eV": 46, "0.75 eV": 25, "1 eV": 21, "1.25 eV": 19, "1.5 eV": 12, "2 eV": 11, "3 eV": 17, "5 eV": 15}, "colour_CIELAB": {"L*": 70, "a*": 0, "b*": -3, "C*": 3}, "sunlight_absorbed_by_an_opaque_piece_percent": 51, "daylight_through_a_10_nm_film_percent": 32, "width_of_hyperbolic_range_eV": 0.0, "absorption_of_a_small_sphere_in_water_um2_per_um3": {"400 to 700 nm": 9.0, "700 to 1350 nm": 7.9}, "mean_interband_ε2_from_800_to_2500_nm": 23}, "ground_state": {"method": "r²SCAN", "program": "dft", "energy_above_hull_meV_per_atom": 36, "magnetic_order": "none"}, "notes_on_the_results": {"notes": ["The free electrons' plasma energy is 4.18 eV (4.5 across c and 3.4 along c). The plasmon is given for light polarised across c, where the crystal conducts best. That polarisation's ε₁ first rises through zero at 1.58 eV, but with an ε₂ of 11 that is too damped to count as a plasmon. The lowest zero that is sharp, or has little loss, is the plasmon at 12.44 eV.", "Up to 8 eV, the mean ε₂ of the transitions between bands has a local peak of 21 at 3.8 eV. For light polarised across c, the ε₂ of the transitions between bands is already over 1 at 0.3 eV, the lowest energy that is looked at, so no onset is given. A clear window, in which it stays under 1 just above the plasmon, is looked for only where the plasmon lies under 5 eV.", "Between 0.5 and 5 eV, a small sphere of it in water absorbs with its most prominent peak at 1.57 eV, where its cross-section for each volume is 11 μm² per μm³ and ε is −0.44 + 12i for the polarisation that absorbs most. By 5 eV that cross-section has risen further, to 36. The sphere's plasmon needs ε₁ near −3.5 and a small ε₂.", "From 3.82 eV to 4.37 eV, ε₁ is negative for one polarisation and positive for another, and that is the widest of several such stretches. But to count as hyperbolic it has to be larger in size than ε₂ in both, and no such range is 0.05 eV wide. Within that stretch it comes nearest at 4.00 eV, where ε is 6.2 + 21i across c and −2.4 + 20i along c."]}, "run_times": {"this_property": ["r²SCAN single point with independent-particle optics (8 atoms, 400 k-points, 149 bands, k·p interpolation between the k-points): 1.7 min on 4 vCPUs (AMD EPYC)."]}}